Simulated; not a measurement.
{"formula": "RbUI4", "space_group": "C2/m", "property": "refractive index and optical absorption", "method": {"name": "r²SCAN+rVV10 by independent particles, moved to HSE06's gap, without excitons, local fields, phonons or spin–orbit coupling", "program": "dft", "known_error": "We have no test on magnets, and in our tests on 54 other crystals with direct gaps over 1.2 eV, it missed the refractive index measured below the gap by 3% on average."}, "notes": ["Spin–orbit coupling, which is left out, splits a partly filled f shell, and may change the gap and this spectrum markedly.", "The onsets share the error of HSE06's gap. We have no test on such magnets, and in our tests on four magnetic dioxides of actinides HSE06 missed the measured gap by 0.3 eV on average.", "The remaining notes are on the crystal's structure and ground state.", "A partly filled 5f shell has several states in r²SCAN, and a calculation can end in one that is up to 0.1 eV per atom above the lowest, with another gap and another ranking of the magnetic orders.", "The ground state's moments on uranium are the spins alone, without the orbital moments that spin–orbit coupling brings. The real moments on uranium, and their order, may be quite different, or they may vanish.", "r²SCAN puts the filled 5f levels of uranium too high and the empty ones too low, so the real gap may be much wider than r²SCAN's, as it was by 1.5 to 2 eV in our tests of three dioxides.", "With spin–orbit coupling a gap in r²SCAN+rVV10 is usually too narrow, so it needn't be nearer the real one than the gap without.", "r²SCAN+rVV10 can choose the wrong magnetic order, or give one to a crystal that really has none."], "caution": "Some of these results are doubtful; see the notes after them.", "structure": {"cell": {"a": 13.768, "b": 4.701, "c": 9.114, "beta": 104.91}, "sites": [["Rb", "2a", 0, 0, 0], ["U", "2d", 0, 0.5, 0.5], ["I", "4i", 0.1275, 0, 0.4064], ["I", "4i", 0.3613, 0, 0.1739]], "relaxed_in": "r²SCAN+rVV10", "starting_structure": "a calculated one from the Alexandria database"}, "values": {"refractive_index_at_long_wavelengths": 1.92, "electronic_permittivity": 3.67, "refractive_index_at_589_nm": 2.22, "refractive_index_at_589_nm_by_polarisation": {"at 21° from a": 1.98, "at 36° from c": 2.0, "along b": 2.62}, "birefringence_at_long_wavelengths": 0.071, "birefringence_at_589_nm": 0.632, "abbe_number": null, "onset_of_direct_absorption_at_1_per_μm_eV": 2.12, "onset_above_band_gap_eV": 0.02, "onset_of_direct_absorption_at_10_per_μm_eV": 3.2, "direct_absorption_at_589_nm_per_μm": 0, "efficiency_of_an_ideal_solar_cell_0.5_μm_thick_by_direct_absorption_percent": 15.6}, "ground_state": {"method": "r²SCAN+rVV10", "program": "dft", "energy_above_hull_meV_per_atom": 80, "magnetic_order": "antiferromagnetic"}, "notes_on_the_results": {"notes": ["Every transition is moved up by 1.13 eV, which makes the least direct gap 2.12 eV, as in HSE06. The band gap in HSE06 is 2.10 eV, and without phonons nothing is absorbed between the two.", "The transition across r²SCAN+rVV10's least direct gap is weak: its Kane energy 2|p|²/m is 0.16 eV, as a mean over polarisations. No transition at that point up to 3.0 eV higher has a mean Kane energy of 1 eV.", "Some polarisation reaches 1 per μm at 2.12 eV, but from 2.65 to 2.85 eV none does, and only at 2.91 eV do they all. The first polarisation lies along b and the last at 29° from a, 90° apart. In between, the strongest absorption falls back to 0.14 per μm, at 2.78 eV.", "Up to 9 eV, the mean ε₂, smoothed by 0.1 eV, has peaks of 0.76 at 2.2 eV, 0.68 at 3.2 eV, 4.1 at 6.1 eV and 5.5 at 8.1 eV.", "The mean index doesn't rise from 656 nm to 486, where it is 2.02 and 1.94, so it has no Abbe number.", "Sunlight (AM1.5G) offers 12.4 mA/cm² above the band gap of 2.10 eV, of which a film 500 nm thick on a mirror, with no reflection at its front, absorbs 9.5. With only the radiative loss of a perfect absorber with that gap, a film's efficiency would be 15.6%. That is as uncertain as the absorption near the edge.", "The shift exceeds the gap that it corrects, so the strength of the absorption near the edge is uncertain. Where that absorption is strong, the index is uncertain too, even at long wavelengths. In a magnet one shift for all transitions is crude, and those within an ion's own shell, which colour many such crystals, are missing. Local fields would lower the index and the absorption most for light polarised perpendicular to its layers. In our tests on four layered semiconductors, that index less the one within the layers was 0.2 to 0.6 too high, so a large birefringence may be half the real one, and a small one many times too small or of the wrong sign. With uranium, spin–orbit coupling could lower the edge by anything from almost nothing to about 1.2 eV, and no value from this spectrum is corrected for that. If p, d or f levels of uranium and I form a band edge, spin–orbit coupling mixes them, which can brighten a weak or forbidden transition, though not one that parity forbids, and can shrink the spread between polarisations. r²SCAN+rVV10 misplaces the f levels of uranium, so the transitions from or to them are unreliable.", "A weaker band lies below the main absorption, and the onset at 1 per μm may be either's."]}, "run_times": {"this_property": ["HSE06 single point with band energies, 2 runs (12 atoms, 24 k-points, bands at 4 k-points, spin-polarised): 10 to 16 min each on 32 vCPUs (Intel Xeon).", "PBEsol+U single point, 2 runs (12 atoms, 9 k-points, spin-polarised): 34 s to 4.8 min each on 4 vCPUs (Intel Xeon).", "PBEsol+U search for the lowest filling of the orbitals (12 atoms, 9 k-points, spin-polarised, light settings): 3.6 min on 4 vCPUs (Intel Xeon).", "r²SCAN+rVV10 single point with independent-particle optics, 2 runs (12 atoms, 81 k-points, spin-polarised): 6.1 min (1 k-point for the optics, 48 empty bands) and 34 min (117 empty bands, k·p interpolation between the k-points) on 16 vCPUs (Intel Xeon).", "Together these used 25 vCPU-hours."]}}